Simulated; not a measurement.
{"formula": "Na4Sc3NpS8", "space_group": "R-3m", "property": "orbital make-up of the electronic states", "method": {"name": "r²SCAN, with Löwdin's projections of the states", "program": "our DFT code", "known_error": "In our tests on 61 crystals, our DFT code and VASP agreed within 0.05 eV on a centre and 1 point on a share nine times in ten, but another choice of orbitals often changes a share by 10 to 60% of itself, and typically moves a centre by 0.1 eV, or by 0.3 for an early metal's d and 0.7 for a metal's p."}, "notes": ["Our DFT code projects the states on free atoms' orbitals, made orthogonal by Löwdin's method, and our own script averages over energy, so counts and shares are approximate.", "A shell's centre is the mean energy of the middle 80% of its filled states, over all its element's atoms, and its marks are the means around their 10% and 90% points. Its count includes its share of the bonds, so a formally empty shell has one too.", "In reality the 5f states of Np are much changed by spin–orbit coupling and by correlation, which are left out, so their figures are only a rough guide.", "The shares of the highest filled and the lowest empty state are means over any states that are degenerate with them. Those within 0.3 eV can differ, since a flatter band nearby can outweigh that state.", "The rest of the states lies in shells that aren't named, such as most elements' outer s, or in no orbital, as between the atoms. Most metals' empty p shells aren't projected on, so their neighbours' counts and shares take in part of that weight.", "The d shells of Sc and Np are wide enough to take in part of the neighbours' states, so their weight in the filled states can be too high.", "The remaining notes are on the crystal's structure and ground state.", "A partly filled 5f shell has several states in r²SCAN, and a calculation can end in one that is up to 0.1 eV per atom above the lowest, with another gap and another ranking of the magnetic orders.", "The ground state's moments on neptunium are the spins alone, without the orbital moments that spin–orbit coupling brings. The real moments on neptunium, and their order, may be quite different, or they may vanish.", "r²SCAN puts the filled 5f levels of neptunium too high and the empty ones too low, so the real gap may be much wider than r²SCAN's.", "With spin–orbit coupling a gap in r²SCAN is usually too narrow, so it needn't be nearer the real one than the gap without.", "r²SCAN can choose the wrong magnetic order, or give one to a crystal that really has none."], "caution": "The crystal's structure or ground state is in some doubt; see the notes after the results.", "values": {"filled_shells": {"Sc 3d": {"electrons_per_atom": 1.6, "centre_eV": null, "lower_mark_eV": null, "upper_mark_eV": -2.4}, "Np 6d": {"electrons_per_atom": 2.1, "centre_eV": null, "lower_mark_eV": null, "upper_mark_eV": -3.0}, "Np 5f": {"electrons_per_atom": 4.2, "centre_eV": -0.63, "lower_mark_eV": -2.7, "upper_mark_eV": -0.2}, "S 3p": {"electrons_per_atom": 4.9, "centre_eV": -3.46, "lower_mark_eV": -4.7, "upper_mark_eV": -2.3}}, "shares_within_0.3_eV_of_the_valence_band_top_percent": {"Np 5f": 75, "S 3p": 17, "Sc 3d": 6, "Np 6d": 1, "the rest": 2}, "shares_within_0.3_eV_of_the_conduction_band_bottom_percent": {"Sc 3d": 70, "Np 6d": 11, "S 3p": 8, "Np 5f": 2, "the rest": 9}, "shares_of_the_highest_filled_state_percent": {"Np 5f": 71, "S 3p": 27, "the rest": 2}, "shares_of_the_lowest_empty_state_percent": {"Sc 3d": 72, "Np 6d": 11, "S 3p": 7, "the rest": 10}}, "structure": {"cell": {"a": 7.701, "c": 19.728}, "sites": [["Na", "3a", 0, 0, 0], ["Na", "9e", 0.5, 0, 0], ["Sc", "9d", 0.5, 0, 0.5], ["Np", "3b", 0, 0, 0.5], ["S", "6c", 0, 0, 0.2387], ["S", "18h", 0.1585, 0.8415, 0.0927]], "relaxed_in": "r²SCAN", "starting_structure": "a calculated one from the Alexandria database"}, "ground_state": {"method": "r²SCAN", "program": "our DFT code", "energy_above_hull_meV_per_atom": 20, "magnetic_order": "antiferromagnetic", "kind_of_order_is_decided_in_this_method": false}, "notes_on_the_results": {"notes": ["Part of Sc 3d lies far down, among the s bands, which pull its lower mark down to −9.8 eV, and can pull its centre too, which comes out at −3.89 eV, so neither is given as a value.", "Part of Np 6d lies far down, among the s bands, which pull its lower mark down to −13.3 eV, and can pull its centre too, which comes out at −5.54 eV, so neither is given as a value.", "Energies are from the valence-band top, and states are counted down to −12 eV, or −17 for Sc 3d, Np 6d and S 3p. A shell may have gaps between its marks, so its centre is a mean and needn't be a level. Weight in a distant band can pull a mark far out, and the centre too.", "The remaining notes are on the crystal's structure and ground state.", "The magnetic order is undecided, since the states that were compared may fill their orbitals differently."]}, "run_times": {"this_property": ["Our DFT code, r²SCAN single point with density of states (32 atoms, 5×5×5 k-mesh, 9×9×9 k-mesh for the density of states, spin-polarised): 3.2 min on 16 vCPUs (Intel Xeon)."]}}